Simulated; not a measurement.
{"formula": "LaMoN3", "space_group": "Pm", "property": "relaxed structure and formation energy", "method": {"name": "r²SCAN", "program": "dft", "known_error": "On compounds other than oxides and halides in our tests, it missed measured formation enthalpies by 0.06 eV per atom and volumes by 1.6% on average. Its competing phases and elements may have used any of our builds. Put on one zero, their energies agreed within 0.13 meV per atom in nine of ten, but about one magnetic run in fifty ended in another state."}, "notes": ["A learned potential took the relaxation's first steps, and DFT finished it. No distortion of lower symmetry was looked for, except any that an order of spins or orbitals brings, so the crystal may be unstable against one.", "The hull is built from a list of measured and predicted phases of these elements, in the same method. Most of those were relaxed by a learned potential and then loosely by DFT, which in a few left the potential's cell as it was.", "In our tests the cohesive energies of 22 transition metals missed by 0.4 eV per atom on average, and a compound carries its elements' errors in proportion.", "A label such as La1 counts that element's sites, in the structure's order.", "The formation energy is relative to double hcp La, bcc Mo and N₂ molecules."], "caution": "Some of these results are doubtful; see the notes after them.", "values": {"formation_energy_eV_per_atom": -1.089, "energy_above_hull_meV_per_atom": 12, "cohesive_energy_eV_per_atom": 5.87, "band_gap_eV": 0.48, "gap_is_direct": false, "least_direct_gap_eV": 1.26, "density_g_per_cm3": 6.81, "volume_Å3_per_atom": 13.49, "magnetic_order": "none", "dimensions_of_bonding": 3, "is_polar": true, "nearest_neighbours_Å": {"Mo–N": 1.77, "La–N": 2.44}, "neighbours": {"La1": "12 N at 2.44 to 3.52 Å, 8 Mo at 3.41 to 3.60 Å and 4 La (2 at 3.89, 1 at 3.93 and 1 at 4.01 Å) [LaN₁₂ cuboctahedron]", "La2": "12 N (8 at 2.46 to 2.70 and 4 at 3.38 to 3.67 Å), 8 Mo at 3.37 to 3.66 Å and 4 La (2 at 3.89, 1 at 3.93 and 1 at 4.01 Å) [distorted LaN₁₂ cuboctahedron]", "Mo1 and Mo2": "5 N at 1.77 to 2.24 Å and 8 La at 3.37 to 3.66 Å [1 more N at 2.63 to 2.67 Å]", "N1 and N2": "2 Mo at 2.00 to 2.02 Å (149 to 152° apart) and 3 La (2 at 2.46 to 2.69 and 1 at 3.19 to 3.38 Å)", "N3": "2 Mo at 1.87 and 2.24 Å (173° apart) and 4 La (2 at 2.67 and 2 at 3.04 Å)", "N4": "1 Mo at 1.77 Å and 4 La (2 at 2.70 and 2 at 2.96 Å)", "N5": "1 Mo at 1.77 Å and 4 La (2 at 2.63 and 2 at 3.09 Å)", "N6": "2 Mo at 1.86 and 2.20 Å (141° apart) and 2 La at 2.44 Å"}, "shortest_distances_of_other_pairs_Å": {"Mo–Mo": 3.83}, "lowest_mixture_of_other_formulas": [{"formula": "La2MoN4", "space_group": "P2_1/c", "share_of_atoms": 0.7, "formation_energy_eV_per_atom": -1.37, "structure_is_by_analogy": true}, {"formula": "Mo5N6", "space_group": "P6_3/mcm", "share_of_atoms": 0.22, "formation_energy_eV_per_atom": -0.595, "structure_is_by_analogy": true}, {"formula": "N2", "space_group": "Pa-3", "share_of_atoms": 0.08, "formation_energy_eV_per_atom": -0.016, "structure_is_from": "the Materials Project"}], "energy_above_that_mixture_meV_per_atom": 2}, "structure": {"cell": {"a": 5.812, "b": 3.885, "c": 6.004, "beta": 95.61}, "sites": [["La", "1a", 0, 0, 0], ["La", "1a", 0.4703, 0, 0.5178], ["Mo", "1b", -0.0046, 0.5, 0.4954], ["Mo", "1b", 0.5189, 0.5, 0.0073], ["N", "1a", 0.032, 0, 0.4168], ["N", "1a", 0.5366, 0, 0.9291], ["N", "1b", 0.2478, 0.5, 0.7153], ["N", "1b", 0.3307, 0.5, 0.2221], ["N", "1b", 0.7553, 0.5, 0.6546], ["N", "1b", 0.8168, 0.5, 0.1545]], "relaxed_in": "r²SCAN", "before_relaxation": {"source": "a calculated one from the Alexandria database", "space_group": "Pm", "cell": {"a": 5.891, "b": 3.893, "c": 6.08, "beta": 96.75}, "sites": [["La", "1a", 0, 0, 0], ["La", "1a", 0.4718, 0, 0.5203], ["Mo", "1b", 0.0016, 0.5, 0.4913], ["Mo", "1b", 0.5249, 0.5, 0.0056], ["N", "1a", 0.0447, 0, 0.4117], ["N", "1a", 0.5505, 0, 0.9259], ["N", "1b", 0.2573, 0.5, 0.7149], ["N", "1b", 0.3456, 0.5, 0.2234], ["N", "1b", 0.7626, 0.5, 0.647], ["N", "1b", 0.8291, 0.5, 0.1503]]}}, "notes_on_the_results": {"notes": ["With a gap as narrow as this crystal's, r²SCAN can put the wrong valley lowest, as it does in Ge.", "Through its 12 N, each La shares faces with 6 La and 4 Mo, edges with 4 Mo, and corners with 12 La. Through its 5 N, each Mo shares faces with 4 La, edges with 4 La, and corners with 4 Mo (Mo–N–Mo 141 to 173°).", "The crystal lies 12 meV per atom above another structure of this formula, one from the Materials Project in space group C2/c. That structure has a formation energy of −1.101 eV per atom and 16.3 Å³ per atom, and is listed with 20 atoms in its primitive cell. On its own mesh of k-points, that structure's gap is 2.4 eV in r²SCAN.", "No moments survive from a start with parallel spins.", "The band gap is indirect, from the zone-boundary point k = (0, 0.5, 0) to Γ. The least direct gap lies at Γ. Here k is in the reciprocal axes of the conventional cell.", "In r²SCAN, a gap as narrow as this crystal's is often half the real one, or less."]}, "run_times": {"relaxation_and_ground_state": ["The learned potential PET-MAD, first guess at the structure, which DFT may not use (10 atoms): 12 s on 4 vCPUs (Intel Xeon).", "r²SCAN single point, 3 runs (10 atoms): from 28 s (280 k-points) to 50 s (72 k-points, spin-polarised) on 4 vCPUs (Intel Xeon), summing to 2.0 min.", "r²SCAN relaxation (10 atoms, 144 k-points, 9 steps): 19 s on 16 vCPUs (AMD EPYC).", "r²SCAN single point with band energies (10 atoms, 160 k-points, bands at 267 k-points): 20 s on 16 vCPUs (Intel Xeon).", "r²SCAN single point with band energies, 2 runs (10 atoms, 160 k-points): 19 s (bands at 10 k-points) and 23 s (bands at 36 k-points) on 4 vCPUs (Intel Xeon).", "Together these used 22 vCPU-minutes."]}}